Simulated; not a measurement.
{"formula": "CaBiGaO5", "space_group": "C2/c", "property": "orbital make-up of the electronic states", "method": {"name": "r²SCAN, with Löwdin's projections of the states", "program": "our DFT code", "known_error": "In our tests on 61 crystals, our DFT code and VASP agreed within 0.05 eV on a centre and 1 point on a share nine times in ten, but another choice of orbitals often changes a share by 10 to 60% of itself, and typically moves a centre by 0.1 eV, or by 0.3 for an early metal's d and 0.7 for a metal's p."}, "notes": ["Our DFT code projects the states on free atoms' orbitals, made orthogonal by Löwdin's method, and our own script averages over energy, so counts and shares are approximate.", "A shell's centre is the mean energy of the middle 80% of its filled states, over all its element's atoms, and its marks are the means around their 10% and 90% points. Its count includes its share of the bonds, so a formally empty shell has one too.", "What a shell has below the lowest energy that is counted, as in the 2s bands of N, O and F, is left out, so its count can be short.", "Energies are from the valence-band top, and states are counted down to −12 eV, or −17 for Bi 6s and Ga 4s. A shell may have gaps between its marks, so its centre is a mean and needn't be a level. Weight in a distant band can pull a mark far out, and the centre too.", "The shares of the highest filled and the lowest empty state are means over any states that are degenerate with them. Those within 0.3 eV can differ, since a flatter band nearby can outweigh that state.", "The rest of the states lies in shells that aren't named, such as most elements' outer s, or in no orbital, as between the atoms. Most metals' empty p shells aren't projected on, so their neighbours' counts and shares take in part of that weight.", "The empty d shell of Ca is projected on for the shares, and not for the counts.", "The d shell of Ca is wide enough to take in part of the neighbours' states, so its weight in the filled states can be too high.", "These states are calculated without spin–orbit coupling, which would split Bi 6p.", "The remaining notes are on the crystal's structure and ground state.", "The gap in r²SCAN is typically 20 to 30% too narrow, by our tests."], "values": {"filled_shells": {"Bi 6s": {"electrons_per_atom": 1.0, "centre_eV": -8.49, "lower_mark_eV": -9.8, "upper_mark_eV": -6.5}, "Bi 6p": {"electrons_per_atom": 1.1, "centre_eV": -3.75, "lower_mark_eV": -5.2, "upper_mark_eV": -2.1}, "Ga 4s": {"electrons_per_atom": 0.5, "centre_eV": -5.42, "lower_mark_eV": -13.3, "upper_mark_eV": -3.3}, "Ga 4p": {"electrons_per_atom": 0.8, "centre_eV": -2.77, "lower_mark_eV": -4.3, "upper_mark_eV": -1.4}, "O 2p": {"electrons_per_atom": 5.0, "centre_eV": -1.69, "lower_mark_eV": -4.5, "upper_mark_eV": -0.4}}, "shares_within_0.3_eV_of_the_valence_band_top_percent": {"O 2p": 97, "Ca 3d": 1, "the rest": 2}, "shares_within_0.3_eV_of_the_conduction_band_bottom_percent": {"O 2p": 47, "Bi 6s": 23, "Ga 4s": 5, "Ga 4p": 1, "the rest": 23}, "shares_of_the_highest_filled_state_percent": {"O 2p": 98, "the rest": 1}, "shares_of_the_lowest_empty_state_percent": {"O 2p": 44, "Bi 6s": 22, "Ga 4s": 6, "the rest": 28}}, "structure": {"cell": {"a": 6.861, "b": 9.309, "c": 7.537, "beta": 114.34}, "sites": [["Ca", "4e", 0, 0.339, 0.25], ["Bi", "4a", 0, 0, 0], ["Ga", "4e", 0, 0.6855, 0.25], ["O", "4e", 0, 0.0924, 0.25], ["O", "8f", 0.1185, 0.2044, 0.6176], ["O", "8f", 0.1801, 0.4461, 0.9244]], "relaxed_in": "r²SCAN", "starting_structure": "a calculated one from the Alexandria database"}, "ground_state": {"method": "r²SCAN", "program": "our DFT code", "energy_above_hull_meV_per_atom": 2, "magnetic_order": "none"}, "run_times": {"this_property": ["Our DFT code, r²SCAN single point with density of states, 2 runs (16 atoms, 100 k-points, 968-point k-mesh for the density of states): 31 to 36 s each on 16 vCPUs (AMD EPYC).", "Of these, the runs added for the analysis of the shells (methods run: r²SCAN) used 9.6 vCPU-minutes.", "Of these, the runs added for the analysis of the band edges (methods run: r²SCAN) used 8.3 vCPU-minutes.", "A calculation may also rest on runs that weren't added for it."]}}